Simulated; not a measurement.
{"material": "amorphous Si₆₉Zn₃₁ oxide", "family": "silicate glasses and oxynitrides", "design": {"base": "Si", "second": "Zn", "second_percent": 31, "third": null, "third_percent": 0, "fourth": null, "fourth_percent": 0, "nitrogen": 0}, "nominal_atomic_percent": {"O": 62.83, "Si": 25.65, "Zn": 11.52}, "method": "One cell of this glass, which learned potentials quenched from the melt and DFT then relaxed. One cell's values scatter about the glass's. Springs kept the hot anions from pairing. So fast a quench leaves more disorder than a real glass has, and the composition may really crystallise or unmix. VASP then calculated the cells in r²SCAN+rVV10 at one k-point, without spin. A cell counts as relaxed if no force is over 0.15 eV/Å. A learned potential proposes how the ions follow a strain or a field, and directions in which it slides are pinned. That can leave one cell's modulus a fifth too high. The moduli are Voigt's averages, an upper bound. Neighbours are counted within 1.32 times the cation's usual distance to its three nearest anions, and their means are over the cations. The mean bond length averages each kind of bond's median. The formation energy is from the elements' crystals and molecules, whose runs had their own cutoff and k-meshes, with no correction. The electrons' responses are plain r²SCAN's. The spectrum is of independent electrons on a finer mesh, with the empty bands raised by HSE06's shift. Tauc's line is fitted where α is 30,000 to 200,000 per cm, and no gap is given where it ends well below the cells' lowest transitions. The index is at 633 nm, from ε∞ in a finite field, with that spectrum's dispersion.", "check_against_measurements": {"summary": "Against measurements on dense films and bulk glasses of oxides and oxynitrides, this method's mean error, and its root-mean-square error in a change, were: density 1% low and 5% (45 cases); Young's modulus 18% low and 21% (29 cases); index 1% high and 3% (34 cases); dielectric constant κ 3% low and 37% (76 cases); Tauc gap 13% low and 23% (31 cases, and 1 with no value). Over amorphous materials of all sorts, they were 1% high and 2% for 50 bond lengths, and 1% high and 13% for 53 coordination numbers. No formation energy or thermal conductivity was compared.", "properties": {"density": {"bar": "met", "least_change_taken_as_resolved": "12%"}, "Young's modulus": {"bar": "missed, with an error in a change of 21% (23% among films), against a bar of 11% and 64% for predicting no change", "least_change_taken_as_resolved": "26%"}, "refractive index": {"bar": "missed, with an error in a change of 4.1% among films, against a bar of 3.5% and 19% for predicting no change", "least_change_taken_as_resolved": "7%"}, "dielectric constant κ": {"bar": "missed, with an error in a change of 37% (45% among films), against a bar of 15% and 90% for predicting no change", "least_change_taken_as_resolved": "57%"}, "Tauc gap": {"bar": "missed, with an error in a change of 23%, against a bar of 9% and 39% for predicting no change", "least_change_taken_as_resolved": "26%"}, "mean bond length": {"bar": "missed, with an error in a change of 2.7% among films, against a bar of 2% and 22% for predicting no change", "least_change_taken_as_resolved": "4%"}, "mean coordination number": {"bar": "missed, with an error in a change of 13% (15% among films), against a bar of 10% and 69% for predicting no change", "least_change_taken_as_resolved": "17%"}}}, "atoms_in_the_cell": {"O": 64, "Si": 26, "Zn": 12}, "density_g_per_cm3": 2.976, "youngs_modulus_gpa": 59.348, "mean_coordination": 4.079, "mean_bond_length_angstrom": 1.74, "formation_energy_ev_per_atom": -2.637, "static_dielectric_constant": 7.095, "refractive_index": 1.575, "tauc_gap_ev": 4.568, "bulk_modulus_gpa": 43.717, "shear_modulus_gpa": 23.297, "electronic_dielectric_constant": 2.445, "hse06_gap_between_levels_at_gamma_ev": 4.77, "failures": [], "structure_from_the_learned_potential": {"cubic_cell_side_angstrom": 11.34, "positions_angstrom": {"O": [[9.486, 7.283, 5.588], [3.06, 8.882, 3.397], [9.627, 5.732, 10.725], [4.714, 5.213, 4.583], [1.643, 1.298, 8.09], [7.062, 4.746, 3.727], [10.714, 2.226, 0.569], [6.546, 4.851, 6.393], [2.339, 4.644, 4.837], [5.993, 8.63, 0.944], [3.85, 1.112, 9.71], [8.682, 2.863, 2.957], [5.243, 10.995, 0.105], [7.046, 9.905, 4.741], [3.27, 7.917, 8.974], [8.23, 0.345, 7.913], [9.501, 4.828, 4.508], [9.518, 0.658, 3.948], [0.862, 9.141, 7.113], [9.999, 9.584, 3.153], [1.988, 5.451, 7.404], [0.854, 3.732, 8.979], [9.355, 8.043, 8.455], [8.992, 5.208, 1.923], [1.651, 2.153, 1.858], [6.162, 1.98, 10.593], [1.751, 7.6, 0.377], [5.303, 10.34, 2.708], [4.121, 1.83, 0.931], [7.049, 8.392, 9.893], [8.697, 0.808, 1.322], [3.694, 3.505, 2.866], [1.534, 1.735, 10.651], [7.01, 0.861, 3.25], [2.811, 6.734, 2.39], [5.285, 0.337, 5.054], [0.458, 6.377, 9.367], [5.015, 6.808, 10.635], [3.97, 2.618, 5.332], [9.754, 5.094, 7.171], [2.928, 5.414, 9.807], [0.279, 5.845, 5.511], [3.461, 9.293, 0.951], [7.024, 8.76, 7.268], [1.012, 9.193, 2.212], [1.947, 10.57, 9.654], [9.681, 0.5, 10.155], [4.911, 6.063, 8.08], [7.616, 4.034, 11.303], [10.201, 8.294, 0.827], [0.818, 3.259, 6.444], [7.46, 6.331, 8.392], [7.337, 6.537, 0.468], [9.517, 9.959, 5.719], [10.912, 10.895, 0.961], [6.292, 4.03, 8.96], [0.428, 10.909, 4.808], [8.418, 2.602, 9.291], [1.163, 4.254, 0.36], [10.484, 1.817, 7.975], [3.334, 0.952, 3.384], [2.832, 0.07, 5.746], [3.735, 7.782, 5.962], [6.52, 7.089, 4.912]], "Si": [[10.233, 10.622, 4.413], [6.183, 10.981, 3.894], [6.33, 5.261, 7.943], [9.997, 5.748, 5.743], [3.205, 2.088, 2.218], [1.508, 5.229, 8.98], [0.559, 2.559, 7.893], [2.256, 0.773, 9.588], [7.75, 7.956, 8.497], [2.402, 8.325, 1.903], [6.371, 7.59, 11.129], [9.166, 1.253, 8.793], [3.831, 1.023, 4.967], [8.586, 4.416, 3.266], [1.319, 4.767, 6.073], [4.04, 6.554, 9.373], [6.295, 5.495, 4.915], [4.989, 9.848, 1.21], [10.816, 9.443, 1.711], [8.441, 5.367, 0.402], [8.506, 1.288, 2.854], [4.85, 1.153, 10.985], [0.927, 2.678, 0.486], [7.125, 3.149, 10.05], [3.717, 3.941, 4.419], [10.015, 0.765, 0.372]], "Zn": [[2.385, 8.096, 7.233], [2.163, 5.657, 0.967], [3.423, 7.139, 4.218], [7.814, 10.529, 6.561], [10.408, 8.582, 6.888], [2.396, 8.945, 10.422], [5.499, 8.127, 6.322], [9.84, 5.976, 8.81], [2.049, 10.276, 4.076], [1.265, 10.96, 6.767], [11.122, 7.076, 11.107], [8.131, 8.291, 4.748]]}}, "structure_relaxed_by_dft": {"cubic_cell_side_angstrom": 11.231, "positions_angstrom": {"O": [[9.323, 7.204, 5.533], [3.007, 8.778, 3.322], [9.536, 5.693, 10.59], [4.731, 5.176, 4.492], [1.758, 1.473, 8.002], [7.045, 4.643, 3.627], [10.555, 2.116, 0.577], [6.576, 4.917, 6.276], [2.353, 4.732, 4.76], [5.784, 8.509, 1.043], [3.875, 1.175, 9.642], [8.652, 2.807, 2.793], [5.226, 10.858, 0.08], [6.867, 9.783, 4.711], [3.302, 7.829, 8.864], [8.097, 0.459, 7.839], [9.47, 4.702, 4.473], [9.363, 0.617, 3.878], [0.942, 8.864, 6.938], [9.697, 9.373, 3.186], [2.002, 5.481, 7.327], [0.794, 3.769, 8.878], [9.238, 8.042, 8.399], [9.031, 5.193, 1.912], [1.582, 2.11, 1.896], [6.148, 2.003, 10.584], [1.678, 7.581, 0.28], [5.128, 10.332, 2.71], [4.06, 1.723, 1.002], [6.945, 8.381, 9.882], [8.527, 0.677, 1.26], [3.663, 3.446, 2.863], [1.501, 1.652, 10.599], [6.874, 0.903, 3.234], [2.843, 6.655, 2.225], [5.204, 0.391, 5.095], [0.437, 6.427, 9.221], [5.009, 6.668, 10.57], [3.85, 2.639, 5.382], [9.665, 5.023, 7.11], [2.854, 5.381, 9.786], [0.272, 5.892, 5.461], [3.283, 9.326, 0.907], [6.886, 8.765, 7.255], [0.828, 8.832, 2.292], [2.007, 10.529, 9.263], [9.672, 0.336, 10.029], [4.819, 5.839, 8.033], [7.491, 4.101, 0.008], [9.909, 8.164, 0.801], [0.807, 3.304, 6.33], [7.348, 6.331, 8.373], [7.322, 6.575, 0.595], [9.403, 9.882, 5.703], [10.786, 10.695, 1.056], [6.396, 3.91, 8.779], [0.409, 10.776, 4.614], [8.498, 2.548, 9.425], [1.092, 4.188, 0.359], [10.438, 1.765, 7.904], [3.219, 0.942, 3.479], [2.78, 0.019, 5.842], [3.851, 7.678, 5.794], [6.573, 7.07, 4.625]], "Si": [[10.109, 10.508, 4.376], [6.043, 10.928, 3.894], [6.307, 5.207, 7.843], [9.884, 5.695, 5.682], [3.13, 2.025, 2.271], [1.459, 5.248, 8.895], [0.562, 2.596, 7.775], [2.295, 0.881, 9.457], [7.625, 7.963, 8.461], [2.301, 8.229, 1.848], [6.295, 7.538, 11.104], [9.131, 1.22, 8.747], [3.722, 1.028, 5.049], [8.578, 4.338, 3.199], [1.318, 4.808, 5.983], [4.031, 6.457, 9.307], [6.315, 5.49, 4.773], [4.839, 9.786, 1.227], [10.579, 9.223, 1.756], [8.392, 5.385, 0.433], [8.376, 1.247, 2.773], [4.851, 1.152, 10.937], [0.861, 2.62, 0.523], [7.134, 3.137, 10.005], [3.699, 3.93, 4.396], [9.896, 0.638, 0.373]], "Zn": [[2.458, 7.752, 7.054], [2.195, 5.593, 0.796], [3.487, 7.01, 4.06], [7.727, 10.442, 6.555], [10.324, 8.479, 6.808], [2.371, 8.904, 10.222], [5.607, 8.274, 5.907], [9.688, 5.981, 8.701], [2.033, 10.046, 4.229], [1.586, 10.613, 7.194], [10.982, 7.067, 10.967], [8.206, 8.29, 4.419]]}}, "run_times": ["melt and quench on the learned potential PET-MAD-S 1.6 (with VASP's single points, to correct its pressure), 4 runs (100 to 102 atoms): 5,857 to 10,938 s each on 4 vCPUs (AMD EPYC).", "r²SCAN+rVV10 relaxation in VASP, 6 runs (100 to 102 atoms): 883 to 4,000 s each on 16 vCPUs (AMD EPYC, Intel Xeon).", "r²SCAN response to a field in VASP, 4 runs (100 to 102 atoms): 918 to 1,929 s each on 16 vCPUs (AMD EPYC, Intel Xeon).", "r²SCAN+rVV10 force constants in VASP, 4 runs (100 to 102 atoms): 1,278 to 2,131 s each on 16 vCPUs (AMD EPYC, Intel Xeon).", "r²SCAN+rVV10 elastic constants in VASP, 6 runs (100 to 102 atoms): 1,545 to 2,625 s each on 16 vCPUs (AMD EPYC, Intel Xeon).", "HSE06 levels in VASP, 4 runs (100 to 102 atoms): 168 to 232 s each on 16 vCPUs (AMD EPYC).", "r²SCAN optical spectrum in VASP, 4 runs (100 to 102 atoms): 497 to 886 s each on 16 vCPUs (AMD EPYC, Intel Xeon).", "r²SCAN response to a field in VASP (again, by damped steps, as the Born charges had missed their sum rule) (102 atoms): 5,521 s on 16 vCPUs (AMD EPYC).", "melt and quench on the learned potential PET-MAD-S 1.6, 2 runs (102 atoms): 4,228 to 5,219 s each on 4 vCPUs (Intel Xeon)."]}